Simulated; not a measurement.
{"formula": "TmCoSi2", "space_group": "Cmcm", "property": "plasma frequency and Fermi velocity", "method": {"name": "r²SCAN", "program": "Our DFT code and BoltzTraP2 26.3.1", "known_error": "In our tests on 28 metals, its plasma frequencies missed the measured ones by 13% in the median and were mostly too high, most of all in the magnets Fe and FeSn, at 1.7 and 2.6 times the measured."}, "notes": ["BoltzTraP2 interpolated the bands from 675 irreducible k-points. The sums over the Fermi surface are at 300 K, without spin–orbit coupling. The plasma frequency is Drude's, unscreened. All electrons are taken to have one mean free path λ, which isn't calculated. Correlations that make electrons heavier are left out.", "The remaining notes are on the crystal's structure and ground state.", "Tm is calculated as trivalent, with its 4f electrons held in the core, so their moment and levels are left out. Its PAW file is pslibrary's, regenerated with an added f projector that was set by agreement with VASP.", "r²SCAN puts the magnetic metals Cr, Fe and Co too low in energy beside many of their compounds, so one that has been made can seem unstable, most of all where that element is among its competing phases."], "values": {"plasma_frequency_eV": 4.85, "rms_fermi_velocity_1e5_m_per_s": 5.83, "resistivity_times_mean_free_path_1e-16_ohm_m2": 12.5, "lowest_plasma_frequency_eV": 2.82, "highest_plasma_frequency_eV": 6.0, "resistivity_times_mean_free_path_along_best_axis_1e-16_ohm_m2": 8.32, "resistivity_times_mean_free_path_along_worst_axis_1e-16_ohm_m2": 34.3}, "structure": {"cell": {"a": 3.947, "b": 16.168, "c": 3.913}, "sites": [["Tm", "4c", 0, 0.109, 0.25], ["Co", "4c", 0, 0.3222, 0.25], ["Si", "4c", 0, 0.4575, 0.25], ["Si", "4c", 0, 0.7499, 0.25]], "relaxed_in": "r²SCAN", "starting_structure": "a calculated one from the Materials Project"}, "ground_state": {"method": "r²SCAN", "program": "our DFT code", "energy_above_hull_meV_per_atom": 6, "magnetic_order_without_4f_moments": "none"}, "notes_on_the_results": {"notes": ["The plasma frequency is 6.00 eV along c, 5.15 along a and 2.82 along b, with a root mean square of 4.85. On their own k-mesh, these sums have 0.41 states per eV and atom at the Fermi level.", "The resistivity times λ is 8.32 × 10⁻¹⁶ Ω m² along c, 11.1 along a and 34.3 along b, with a harmonic mean of 12.5."]}, "run_times": {"this_property": ["Our DFT code, r²SCAN single point with band energies (8 atoms, 384 k-points, bands at 110 k-points): 25 s on 4 vCPUs (AMD EPYC).", "Our DFT code, r²SCAN single point with band energies, 4 runs (8 atoms, 384 k-points): from 9 s (bands at 292 k-points) to 14 s (bands at 675 k-points) on 16 vCPUs (AMD EPYC), summing to 46 s.", "BoltzTraP2, band interpolation and Boltzmann transport, 3 runs (8 atoms, 6 bands): from 4 s (110 irreducible k-points) to 8 s (675 irreducible k-points) on 4 vCPUs (AMD EPYC), summing to 16 s.", "Together these used 15 vCPU-minutes."]}}